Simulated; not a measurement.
{"title": "CH₃(g) + H* → CH₄(g), at a surface Al atom on H-covered AlN(0001)", "sort": "abstraction by a radical", "process": "epitaxy on AlN from the vapour, or its doping, pretreatment or contamination", "equation": "CH₃(g) + H* → CH₄(g)", "surface": "H-covered AlN(0001): the face that ends in Al. Three top atoms in four bear H. The site is a surface Al atom. In the equation, * marks a group on the surface.", "molecules": ["the methyl radical"], "series": [{"series": "abstraction by a radical, as the crystal changes (reaction: CH₃(g) + H* → CH₄(g); face: (0001); cover of the other sites: H)", "what_changes": "the crystal", "here": "AlN, at a surface Al atom, with one top atom in four uncovered"}, {"series": "abstraction by a radical, as the reaction changes (crystal: AlN; face: (0001); cover of the other sites: H; at a surface Al atom, with one top atom in four uncovered)", "what_changes": "the reaction", "here": "CH₃(g) + H* → CH₄(g)"}, {"series": "abstraction by a radical, as the face changes (reaction: CH₃(g) + H* → CH₄(g); crystal: AlN; cover of the other sites: H)", "what_changes": "the face", "here": "(0001), at a surface Al atom, with one top atom in four uncovered"}], "method": {"slab": "The slab has 8 atomic layers, and was built at the bulk's r²SCAN+rVV10 lattice constants. Its lowest two layers are held, as is the underside's ending of H on three dangling bonds in four and BF₃ on the fourth. The top's reconstruction and cover were chosen, and weren't tested against others. For this record DFT relaxed all but the 45 held atoms of the slab's 126 (Al₄₈B₃N₄₈H₁₈F₉), in a periodic cell of 10.75 by 10.75 Å at 120° (1.00 nm²) that is 27.5 Å high.", "dft": "Plane-wave PAW DFT in our DFT code, with a cutoff of 570 eV (around which the plane waves fade out), a 2×2 mesh of k-points shifted from Γ by 0.5 and 0.5 of a step, Gaussian smearing of 0.02 eV and a dipole correction. Each gas is one molecule in a box, at the same cutoff. Structures were converged on r²SCAN+rVV10's own forces, to 0.03 eV/Å unless a doubt says otherwise, by our optimiser, in which a learned potential only chooses the next point. Each energy is then a single point with a search for lower electronic states, magnetic ones included. The values in HSE06-D3(BJ), rev-vdW-DF2, RPBE and ωB97M-V are such single points on r²SCAN+rVV10's structures, and not those methods' own minima or saddles. RPBE has no dispersion term, so can put a state that dispersion binds, as it does a large adsorbed molecule, far too high.", "search": "Paths were searched with the potential PET-MAD (PET-MAD-S 1.6, learned from r²SCAN without spin), with D3(BJ) added. From 1 choice of reacting atoms it relaxed 80 poses with the bonds half made, tried to climb from 16 of them to saddles, and drove the bonds from 10 other starts, and found 10 paths, repeats included. One of the lowest paths was then tried in DFT. Each saddle has a negative curvature in DFT, and was followed down on both sides. A lower path, or another reaction altogether, may exist. Any barrier between the gas and the path's start wasn't searched for in DFT.", "zero_point_terms": "They are harmonic, from the vibrations of 9 atoms at and around the reacting bonds, with all the others held. Each is for r²SCAN+rVV10's own states, and needn't suit a method whose value is between others.", "warnings": "The optimiser's points go through the program's interface for dynamics, which can warn of a trajectory's energy whenever the search jumps to an unrelated structure. A real change of electronic state at a given structure shows against its single point, and is then listed as a doubt."}, "known_errors": ["This sort of step missed our check against measurements. Against 3 measured activation energies for an H atom to take hydrogen from silicon or diamond, with zero-point terms added and the lowest of our mechanisms for each, r²SCAN+rVV10 was off by 0.15 eV on average (131% of their mean size), and too low in each. Most of that error is diamond's, as silicon has almost no barrier.", "In 94 random steps of this kind, a second search with two to four times the tries found a path more than 0.1 eV lower, or one with no barrier, in 6, where barriers averaged 1.0 eV. Six slower ones hadn't ended, and neither search can find a mechanism that wasn't among its routes.", "On our structures, mostly of non-metals, VASP's single points repeated 133 of r²SCAN+rVV10's barriers to 0.008 eV on average (1% of their mean size), and 159 reaction energies to 0.012 eV (1%). A finer k-mesh moved such values by under 0.01 eV on average (under 1%), and by 0.17 eV at most.", "Energies are electronic ones, extrapolated to no smearing, with no zero-point, thermal or entropy terms and no spin–orbit coupling. They hold for this slab and coverage, and the slab's size wasn't varied for this case."], "reacting_bonds": {"site_and_mechanism": "the radical bonds to the H atom", "bonds_to_form": ["C127–H125"], "bonds_to_break": ["Al6–H125"]}, "outcome": "One saddle was found on the path. The path's largest rise is from the path's end to the products apart.", "values": [{"quantity": "barrier", "definition": "The energy of the saddle less that of intermediate 1.", "eV": {"r²SCAN+rVV10": 0.45, "HSE06-D3(BJ)": 0.44, "rev-vdW-DF2": 0.34, "RPBE": 0.36, "ωB97M-V": 0.58}, "agreement": "The slab's 4 methods with dispersion span 0.24 eV, or 53% of r²SCAN+rVV10's value.", "zero_point_term_to_add_eV": {"r²SCAN+rVV10": -0.02}}, {"quantity": "saddle's energy from the gas", "definition": "The energy of the saddle less that of the reactants apart. It's negative where the saddle lies below the gas's level.", "eV": {"r²SCAN+rVV10": -0.62, "HSE06-D3(BJ)": -0.65, "rev-vdW-DF2": -0.69, "RPBE": -0.17, "ωB97M-V": -0.48}, "agreement": "The slab's 4 methods with dispersion agree on the sign, and span 0.21 eV, or 34% of r²SCAN+rVV10's value. RPBE, without dispersion, has the same sign as r²SCAN+rVV10.", "zero_point_term_to_add_eV": {"r²SCAN+rVV10": 0.07}}, {"quantity": "reverse barrier", "definition": "The energy of the saddle less that of the path's end.", "eV": {"r²SCAN+rVV10": 0.93, "HSE06-D3(BJ)": 0.99, "rev-vdW-DF2": 0.87, "RPBE": 0.96, "ωB97M-V": 0.97}, "agreement": "The slab's 4 methods with dispersion span 0.12 eV, or 13% of r²SCAN+rVV10's value.", "zero_point_term_to_add_eV": {"r²SCAN+rVV10": -0.18}}, {"quantity": "largest rise", "definition": "Each method's own largest rise from one state to a later one, between the reactants and the products, among the states that it calculated. In r²SCAN+rVV10 it's from the path's end to the products apart.", "eV": {"r²SCAN+rVV10": 0.59, "HSE06-D3(BJ)": 0.63, "rev-vdW-DF2": 0.46, "RPBE": 0.36, "ωB97M-V": 0.6}, "agreement": "The slab's 4 methods with dispersion span 0.17 eV, or 29% of r²SCAN+rVV10's value.", "zero_point_term_to_add_eV": {"r²SCAN+rVV10": -0.05}}, {"quantity": "adsorption energy", "definition": "The energy of intermediate 1 less that of the reactants apart. It's negative where the gas binds, before it reacts. Only places near the reacting sites were searched.", "eV": {"r²SCAN+rVV10": -1.07, "HSE06-D3(BJ)": -1.09, "rev-vdW-DF2": -1.03, "RPBE": -0.53, "ωB97M-V": -1.06}, "agreement": "The slab's 4 methods with dispersion agree on the sign, and span 0.06 eV, or 6% of r²SCAN+rVV10's value. RPBE, without dispersion, has the same sign as r²SCAN+rVV10.", "zero_point_term_to_add_eV": {"r²SCAN+rVV10": 0.09}}, {"quantity": "reaction energy", "definition": "The energy of the products apart less that of the reactants apart. It's negative where the step releases energy. The surface after was relaxed from this path's end, and may not be in its lowest form.", "eV": {"r²SCAN+rVV10": -0.96, "HSE06-D3(BJ)": -1.01, "rev-vdW-DF2": -1.11, "RPBE": -1.15, "ωB97M-V": -0.85}, "agreement": "The slab's 4 methods with dispersion agree on the sign, and span 0.26 eV, or 27% of r²SCAN+rVV10's value. RPBE, without dispersion, has the same sign as r²SCAN+rVV10.", "zero_point_term_to_add_eV": {"r²SCAN+rVV10": 0.2}}, {"quantity": "reaction energy before anything leaves", "definition": "The energy of the path's end less that of the reactants apart.", "eV": {"r²SCAN+rVV10": -1.55, "HSE06-D3(BJ)": -1.64, "rev-vdW-DF2": -1.56, "RPBE": -1.13, "ωB97M-V": -1.45}, "agreement": "The slab's 4 methods with dispersion agree on the sign, and span 0.19 eV, or 12% of r²SCAN+rVV10's value. RPBE, without dispersion, has the same sign as r²SCAN+rVV10.", "zero_point_term_to_add_eV": {"r²SCAN+rVV10": 0.25}}, {"quantity": "desorption energy of what leaves", "definition": "The energy of the products apart less that of the path's end. It includes the surface's relaxation afterwards, and no barrier to it was searched for.", "eV": {"r²SCAN+rVV10": 0.59, "HSE06-D3(BJ)": 0.63, "rev-vdW-DF2": 0.46, "RPBE": -0.02, "ωB97M-V": 0.6}, "agreement": "The slab's 4 methods with dispersion agree on the sign, and span 0.17 eV, or 29% of r²SCAN+rVV10's value.", "zero_point_term_to_add_eV": {"r²SCAN+rVV10": -0.05}}], "rate_constants": {"about": "log₁₀ of rates in s⁻¹ over one saddle at one site, by harmonic transition-state theory. Each takes its method's energies, and r²SCAN+rVV10's quantum vibrations of the atoms that the zero-point terms cover, with those under 50 cm⁻¹ raised to that. The spread is that of the methods with dispersion. It isn't the whole error, since tunnelling, other paths, anharmonic motion and the other atoms' entropy are left out. None is given where a barrier is too low for the theory, or from a molecule that the method binds by under 3kT. They haven't been checked against measurements, and aren't rates of growth or etching.", "tables": [{"of": "From the gas over the saddle. It's for a free site and an ideal gas at 1 Torr, and holds while adsorbed molecules mostly desorb again. None is given where they would mostly fill the site.", "rates": [{"celsius": 1100, "log10_per_second": {"r²SCAN+rVV10": null, "HSE06-D3(BJ)": null, "rev-vdW-DF2": null, "RPBE": 3.4, "ωB97M-V": 4.5}}, {"celsius": 1350, "log10_per_second": {"r²SCAN+rVV10": 4.8, "HSE06-D3(BJ)": null, "rev-vdW-DF2": null, "RPBE": 3.4, "ωB97M-V": 4.4}}, {"celsius": 1600, "log10_per_second": {"r²SCAN+rVV10": 4.6, "HSE06-D3(BJ)": 4.7, "rev-vdW-DF2": null, "RPBE": 3.4, "ωB97M-V": 4.3}}]}, {"of": "From intermediate 1 over the saddle. The molecule can desorb instead, so this doesn't rank gases by how readily they react. Another stretch of the step rises by more than this barrier, so the whole step can be slower.", "rates": [{"celsius": 1100, "log10_per_second": {"r²SCAN+rVV10": 11.0, "HSE06-D3(BJ)": 11.0, "rev-vdW-DF2": 11.4, "RPBE": 11.3, "ωB97M-V": 10.5}, "spread_in_decades": 0.9}, {"celsius": 1350, "log10_per_second": {"r²SCAN+rVV10": 11.2, "HSE06-D3(BJ)": 11.2, "rev-vdW-DF2": 11.6, "RPBE": 11.5, "ωB97M-V": 10.8}, "spread_in_decades": 0.8}, {"celsius": 1600, "log10_per_second": {"r²SCAN+rVV10": 11.4, "HSE06-D3(BJ)": 11.4, "rev-vdW-DF2": 11.7, "RPBE": null, "ωB97M-V": 11.1}, "spread_in_decades": 0.6}]}, {"of": "Backwards from the path's end over the saddle. The molecule can desorb instead, so this doesn't rank gases by how readily they react.", "rates": [{"celsius": 1100, "log10_per_second": {"r²SCAN+rVV10": 9.9, "HSE06-D3(BJ)": 9.7, "rev-vdW-DF2": 10.1, "RPBE": null, "ωB97M-V": 9.8}, "spread_in_decades": 0.4}, {"celsius": 1350, "log10_per_second": {"r²SCAN+rVV10": 10.4, "HSE06-D3(BJ)": 10.2, "rev-vdW-DF2": null, "RPBE": null, "ωB97M-V": 10.3}}, {"celsius": 1600, "log10_per_second": {"r²SCAN+rVV10": 10.7, "HSE06-D3(BJ)": 10.6, "rev-vdW-DF2": null, "RPBE": null, "ωB97M-V": 10.6}}]}]}, "notes": ["Where two minima follow each other on the path, the saddle between them wasn't located. They can differ in conformation or in bonding.", "In the potential, 10 of the 10 paths that were found reached the product with no saddle."], "states": {"about": "All of these are r²SCAN+rVV10's, unless a key names another method. An atom's number is its place in the cell, and a bonded neighbour is any atom within about 1.3 times the sum of the covalent radii, which at a saddle can be a mere contact. Energies count from the surface before the step, with any arriving gas far away. An imaginary wavenumber is from DFT's curvature along a direction that the optimiser's model gave, so its size is a lower limit. Stiff vibrations are the harmonic ones above 1300 cm⁻¹, of the atoms around the reacting bonds alone. Atoms' moments are Hirshfeld's. A slab's gap and edges are those of the whole thin slab at its k-points, surface states and underside included, so they aren't the material's own. Those points omit Γ, so they can overstate even the slab's gap, and serve only to compare states. Where a molecule has no bound empty level, its LUMO is a state of its box. The dipole is the whole cell's, and is positive where its positive end is on top.", "in_order": [{"state": "the surface before the step", "is": "a minimum", "lengths_Å": {"Al6–H125": 1.58}, "stiff_vibrations_per_cm": [1946], "bonded_neighbours_Å": {"Al6": "H125 1.58, N17 1.91, N16 1.93, N20 1.93", "H125": "Al6 1.58"}, "bader_charges_e": {"Al6": 2.44, "H125": -0.74}, "gap_eV": {"r²SCAN+rVV10": 4.08, "HSE06-D3(BJ)": 4.86}, "band_edges_from_the_vacuum_eV": {"r²SCAN+rVV10": {"highest_filled": -8.15, "lowest_empty": -4.07}, "HSE06-D3(BJ)": {"highest_filled": -8.65, "lowest_empty": -3.79}}, "dipole_e_Å": -0.35}, {"state": "the arriving gas", "is": "a molecule of CH₃", "stiff_vibrations_per_cm": [1402, 1403, 3118, 3297, 3297], "bonded_neighbours_Å": {"C127": "H128 1.08, H130 1.08, H129 1.08"}, "bader_charges_e": {"C127": -0.1}, "moments_muB": {"molecule": 1.0, "C127": 0.82}, "homo_lumo_gap_eV": {"r²SCAN+rVV10": 3.84, "HSE06-D3(BJ)": 4.4}}, {"state": "the path's start", "is": "a minimum", "energy_eV": -0.06, "lengths_Å": {"C127–H125": 2.94, "Al6–H125": 1.58}}, {"state": "intermediate 1", "is": "a minimum", "energy_eV": -1.07, "lengths_Å": {"C127–H125": 3.15, "Al6–H125": 1.58}, "stiff_vibrations_per_cm": [1374, 1381, 1927, 3009, 3183, 3199], "bonded_neighbours_Å": {"Al6": "H125 1.58, N17 1.91, N20 1.92, N16 1.93", "H125": "Al6 1.58", "C127": "H129 1.09, H128 1.09, H130 1.09, Al10 2.30"}, "bader_charges_e": {"Al6": 2.44, "H125": -0.75, "C127": -0.38}, "moments_muB": {"cell": 1.0, "C127": 0.61, "Al10": 0.12}, "gap_eV": {"r²SCAN+rVV10": 1.55, "HSE06-D3(BJ)": 2.31}, "dipole_e_Å": -0.03, "other_bonds_since_the_reactants": "Al10–C127 formed"}, {"state": "the saddle", "is": "a saddle", "energy_eV": -0.62, "lengths_Å": {"C127–H125": 1.88, "Al6–H125": 1.77}, "angles_deg": {"Al6–H125–C127": 145}, "imaginary_wavenumber_per_cm": 393, "stiff_vibrations_per_cm": [1334, 1368, 1452, 2816, 3137, 3226], "bonded_neighbours_Å": {"Al6": "H125 1.77, N20 1.87, N17 1.87, N16 1.91", "H125": "Al6 1.77", "C127": "H129 1.08, H128 1.08, H130 1.12, Al10 2.13"}, "bader_charges_e": {"Al6": 2.43, "H125": -0.45, "C127": -0.55}, "moments_muB": {"cell": 1.0, "C127": 0.35, "H125": 0.18, "Al6": 0.16}, "gap_eV": {"r²SCAN+rVV10": 1.61, "HSE06-D3(BJ)": 2.32}, "dipole_e_Å": 0.01, "other_bonds_since_the_reactants": "Al10–C127 formed"}, {"state": "the path's end", "is": "a minimum", "energy_eV": -1.55, "lengths_Å": {"C127–H125": 1.11, "Al6–H125": 2.73}, "stiff_vibrations_per_cm": [1311, 1403, 1511, 1529, 2850, 2983, 3113, 3194], "bonded_neighbours_Å": {"Al6": "N17 1.91, N16 1.93, N20 1.94", "H125": "C127 1.11", "C127": "H129 1.09, H128 1.09, H130 1.10, H125 1.11, Al10 2.44"}, "bader_charges_e": {"Al6": 1.81, "H125": -0.04, "C127": -0.17}, "moments_muB": {"cell": 1.0, "Al6": 0.54}, "gap_eV": {"r²SCAN+rVV10": 1.59, "HSE06-D3(BJ)": 2.04}, "dipole_e_Å": 0.06, "other_bonds_since_the_reactants": "Al10–C127 formed"}, {"state": "the surface after the step", "is": "a minimum", "bonded_neighbours_Å": {"Al6": "N17 1.91, N20 1.94, N16 1.94"}, "bader_charges_e": {"Al6": 1.82}, "moments_muB": {"cell": 1.0, "Al6": 0.56}, "gap_eV": {"r²SCAN+rVV10": 1.39, "HSE06-D3(BJ)": 1.82}, "band_edges_from_the_vacuum_eV": {"r²SCAN+rVV10": {"highest_filled": -5.47, "lowest_empty": -4.09}, "HSE06-D3(BJ)": {"highest_filled": -5.66, "lowest_empty": -3.84}}, "dipole_e_Å": -0.29}, {"state": "the leaving gas", "is": "a molecule of CH₄", "lengths_Å": {"C127–H125": 1.09}, "bonded_neighbours_Å": {"H125": "C127 1.09", "C127": "H128 1.09, H129 1.09, H130 1.09, H125 1.09"}, "bader_charges_e": {"H125": -0.01, "C127": 0.02}, "homo_lumo_gap_eV": {"r²SCAN+rVV10": 9.74, "HSE06-D3(BJ)": 10.18}}]}, "structures": {"about": "Positions in Å of the reacting groups and the atoms that hold them, with the vacuum along +z. The slab is periodic in its plane, so two bonded atoms may be printed a cell apart. The minima and saddles are r²SCAN+rVV10's.", "the path's start": "Al6 3.56 3.10 16.17; Al10 3.58 6.21 15.75; N16 4.49 1.56 15.47; N17 1.79 3.10 15.46; N20 4.49 4.65 15.47; H125 3.58 3.10 17.75; C127 4.18 3.67 20.58; H128 5.13 3.47 20.12; H129 3.72 2.93 21.22; H130 3.66 4.60 20.38", "the saddle": "Al6 3.55 3.21 16.03; Al10 3.58 6.13 16.09; N16 4.45 1.60 15.53; N17 1.78 3.11 15.45; N20 4.53 4.67 15.38; H125 3.36 4.19 17.50; C127 3.50 5.92 18.22; H128 4.39 5.57 18.73; H129 2.56 5.70 18.71; H130 3.57 7.03 18.06", "the path's end": "Al6 3.56 3.09 16.16; Al10 3.58 6.20 15.97; N16 4.49 1.56 15.45; N17 1.79 3.10 15.46; N20 4.48 4.66 15.48; H125 3.51 5.23 17.86; C127 3.54 6.20 18.41; H128 4.43 6.14 19.03; H129 2.61 6.25 18.96; H130 3.63 7.15 17.86"}, "run_times": ["relaxations with the learned potential PET-MAD and D3(BJ) (126 atoms): 29 s on 8 vCPUs (Intel Xeon).", "search for the step's paths with the learned potential PET-MAD and D3(BJ) (130 atoms): 1,583 s on 16 vCPUs (AMD EPYC).", "r²SCAN+rVV10 relaxation in our DFT code, with the learned potential PET-MAD choosing the steps, 2 runs (125 to 126 atoms): 48 to 1,408 s each on 16 vCPUs (AMD EPYC, Intel Xeon).", "r²SCAN+rVV10 single point in our DFT code, with a search for lower electronic states, 6 runs (125 to 130 atoms): 72 to 605 s each on 16 vCPUs (AMD EPYC, Intel Xeon).", "r²SCAN+rVV10 relaxation of a molecule in our DFT code, with the learned potential PET-MAD choosing the steps, 2 runs (4 to 5 atoms): 38 to 54 s each on 8 vCPUs (AMD EPYC, Intel Xeon).", "r²SCAN+rVV10 single point of a molecule in our DFT code, with a search for lower electronic states, 2 runs (4 to 5 atoms): 29 to 43 s each on 8 vCPUs (AMD EPYC, Intel Xeon).", "r²SCAN+rVV10 search for saddles and their ends in our DFT code, with the learned potential PET-MAD choosing the steps (130 atoms): 5,551 s on 16 vCPUs (AMD EPYC 9755).", "rev-vdW-DF2 single point of a molecule in our DFT code, with a search for lower electronic states, 2 runs (4 to 5 atoms): 27 to 28 s each on 8 vCPUs (AMD EPYC, Intel Xeon).", "RPBE single point of a molecule in our DFT code, with a search for lower electronic states, 2 runs (4 to 5 atoms): 13 to 18 s each on 8 vCPUs (AMD EPYC, Intel Xeon).", "HSE06-D3(BJ) single point of a molecule in our DFT code, with a search for lower electronic states, 2 runs (4 to 5 atoms): 21 to 23 s each on 8 vCPUs (AMD EPYC, Intel Xeon).", "ωB97M-V single point of a molecule in our DFT code, with a search for lower electronic states, 2 runs (4 to 5 atoms): 45 to 68 s each on 8 vCPUs (AMD EPYC, Intel Xeon).", "rev-vdW-DF2 single point in our DFT code, with a search for lower electronic states (126 atoms): 51 s on 16 vCPUs (AMD EPYC).", "RPBE single point in our DFT code, with a search for lower electronic states (126 atoms): 41 s on 16 vCPUs (AMD EPYC).", "HSE06-D3(BJ) single point in our DFT code, with a search for lower electronic states (126 atoms): 20 s on one H200.", "ωB97M-V single point in our DFT code, with a search for lower electronic states (126 atoms): 5,198 s on 16 vCPUs (Intel Xeon).", "rev-vdW-DF2 single points on 4 structures in our DFT code, with a search for lower electronic states (130 atoms): 686 s on 16 vCPUs (Intel Xeon).", "RPBE single points on 4 structures in our DFT code, with a search for lower electronic states (130 atoms): 814 s on 16 vCPUs (Intel Xeon).", "HSE06-D3(BJ) single points on 4 structures in our DFT code, with a search for lower electronic states (130 atoms): 2,723 s on 16 vCPUs (Intel Xeon 6975P-C).", "ωB97M-V single points on 4 structures in our DFT code, with a search for lower electronic states (130 atoms): 13,192 s on 16 vCPUs (Intel Xeon).", "r²SCAN+rVV10 force constants by finite differences in our DFT code, 5 runs (125 to 130 atoms): 237 to 3,411 s each on 16 vCPUs (AMD EPYC, Intel Xeon, Intel Xeon 6975P-C).", "r²SCAN+rVV10 force constants by finite differences in our DFT code, 2 runs (4 to 5 atoms): 89 to 129 s each on 8 vCPUs (AMD EPYC, Intel Xeon)."]}